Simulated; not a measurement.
{"formula": "Ca3NiAg", "space_group": "P2_1/m", "property": "electric field gradients and quadrupole couplings", "method": {"name": "r²SCAN", "program": "our DFT code", "known_error": "In our tests on 74 crystals, none a known magnet or with a U, 83 quadrupole couplings lay typically 10% from the measured ones, but small ones can be far off, and in four salts with nearly degenerate d orbitals Fe's Mössbauer splittings were mostly 1.6 to 3 times too large."}, "notes": ["The gradients are for atoms at rest. Vzz is the tensor's principal value of largest size. A coupling is the size of eQVzz/h, for the isotope's tabulated quadrupole moment Q (Stone, IAEA, INDC(NDS)-0833, 2021). A site's number counts its element's sites in the structure's order.", "The gradient at Ni is less sure than the known error says. In our repeats of gradients over 0.3 × 10²¹ V/m² that passed our other checks, our DFT code's and VASP's sizes differed by over a quarter at 17 of 48 sites of Ni and 12 of 44 of Ir, against 4% of all others.", "The gradients are those of the magnetic state, whose order, uneven filling of the orbitals or slight distortion can give a site a gradient or an asymmetry that the structure's symmetry forbids. Where it makes a site's atoms differ, the largest is given. An NQR line leaves out the hyperfine field of that order, which would split it."], "caution": "Some of these results are doubtful; see the notes after them.", "structure": {"cell": {"a": 8.08, "b": 4.16, "c": 8.536, "beta": 110.14}, "sites": [["Ca", "2e", 0.0815, 0.25, 0.2382], ["Ca", "2e", 0.3021, 0.25, 0.9165], ["Ca", "2e", 0.6592, 0.25, 0.4154], ["Ni", "2e", 0.0411, 0.25, 0.5581], ["Ag", "2e", 0.6409, 0.25, 0.8022]], "relaxed_in": "r²SCAN", "starting_structure": "a calculated one from the Alexandria database"}, "values": {"sites": {"Ca1": {"Vzz_1e21_V_per_m2": 2.14, "asymmetry": 0.8, "Vzz_axis": "at 69° to its shortest bond (to Ni)", "isotope": "43Ca", "quadrupole_coupling_size_MHz": 2.11, "highest_NQR_line_MHz": 0.421}, "Ca2": {"Vzz_1e21_V_per_m2": -1.71, "asymmetry": 0.85, "Vzz_axis": "towards a neighbouring Ni", "isotope": "43Ca", "quadrupole_coupling_size_MHz": 1.69, "highest_NQR_line_MHz": 0.334}, "Ca3": {"Vzz_1e21_V_per_m2": -2.25, "asymmetry": 0.55, "Vzz_axis": "towards a neighbouring Ni", "isotope": "43Ca", "quadrupole_coupling_size_MHz": 2.22, "highest_NQR_line_MHz": 0.46}, "Ni": {"Vzz_1e21_V_per_m2": 1.27, "asymmetry": 0.36, "isotope": "61Ni", "quadrupole_coupling_size_MHz": 4.99, "highest_NQR_line_MHz": 2.55}, "Ag": {"Vzz_1e21_V_per_m2": -3.48, "asymmetry": 0.37}}}, "ground_state": {"method": "r²SCAN", "program": "our DFT code", "energy_above_hull_meV_per_atom": 27, "magnetic_order": "antiferromagnetic", "kind_of_order_is_decided_in_this_method": false}, "notes_on_the_results": {"notes": ["At Ni and Ag, a coarser mesh of k-points may change the gradient by up to a quarter, or by 0.04 × 10²¹ V/m² where it is small.", "Where the asymmetry is near 1, Vzz's sign and axis say little.", "The remaining notes are on the crystal's structure and ground state.", "The magnetic order is undecided, since the lowest states are too close to rank with confidence. DFT often gives a metal weak moments that the real one lacks, so this one's may not be real."]}, "run_times": {"this_property": ["Our DFT code, r²SCAN single point with electric field gradients, 2 runs (20 atoms, spin-polarised): 5.2 min (180 k-points) and 7.9 min (364 k-points) on 16 vCPUs (AMD EPYC)."]}}